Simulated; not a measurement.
{"formula": "BaTiO3", "space_group": "P4mm", "property": "point defect", "of": {"defect": "Cr on Ti's site"}, "method": {"name": "r²SCAN supercell at one k-point, searched from several starting structures in PBEsol, corrected for its size, and set against HSE06's band edges", "program": "VASP 6.6.1, with our DFT code for the band edges and the permittivity, and pydefect 0.10.1 for the correction", "known_error": "Twenty-nine levels of Ti to Cu, nearly all in tetrahedral semiconductors, were 0.2 eV from measured ones on average, but both in gaps of over 3.5 eV were 0.8 too high; formation energies were 0.5 eV off for Schottky and Frenkel pairs, nearly all in halides, and a like calculation of neutral oxygen vacancies was 0.8 eV off. This method failed a later check on 3d metals on a host atom's site, though it would have passed without the cases in Ge. It missed 8 of 35 measured levels, and we allowed at most a fifth. With each missed one put at a band edge, it was off by 19% of the gap on average, and a guess of mid-gap by 23%. That leaves out 10 more, which it hadn't been run for. Of the 19 in hosts other than Ge it missed 1, and was off by 10%, against that guess's 24%."}, "notes": ["Charges from +2 to −2 were calculated, in a supercell of 60 atoms whose images lie 9.8 Å apart. There, at one mean-value k-point, away from Γ, VASP relaxed 28 defect structures with PBEsol, and then, with r²SCAN, the best at each charge that the defect held. A relaxation stops, often at its first step in the second functional, once it is predicted to gain under 4 meV more in the first or 8 meV in the second, and that gain is counted. One that runs out of steps may have up to 50 meV left. The size correction (after Kumagai and Oba) uses a static permittivity taken as 21 to over 200 by axis. In our DFT code's perturbation theory with r²SCAN a polar vibration is imaginary, at 129i cm⁻¹, so the crystal has no static permittivity of its own, and that vibration is taken as real and very soft.", "Only the nearest neighbours are listed, so longer bonds may be left out.", "The remaining notes are on the crystal's structure and ground state.", "The gap in r²SCAN is typically 20 to 30% too narrow, by our tests."], "caution": "Some of these results are doubtful; see the notes after them.", "structure": {"cell": {"a": 3.972, "c": 4.113}, "sites": [["Ba", "1a", 0, 0, 0], ["Ti", "1b", 0.5, 0.5, 0.4819], ["O", "1b", 0.5, 0.5, 0.0391], ["O", "2c", 0.5, 0, 0.5222]], "relaxed_in": "r²SCAN", "starting_structure": "a measured one from the Crystallography Open Database"}, "values": {"stable_charges": null, "transition_levels": null, "formation_energy_with_fermi_level_at_valence_band_top_eV": null, "formation_energy_with_fermi_level_in_mid_gap_eV": null}, "ground_state": {"method": "r²SCAN", "program": "our DFT code", "energy_above_hull_meV_per_atom": 0, "magnetic_order": "none"}, "notes_on_the_results": {"notes": ["By its imaginary polar vibration the perfect crystal would distort at 0 K, and these numbers are for the undistorted form.", "The band edges are HSE06's, by our DFT code, 3.3 eV apart. Aligned by the mean electrostatic potential, HSE06's valence-band top lies 0.71 eV below r²SCAN's, and its conduction-band bottom 0.42 eV above r²SCAN's, whose gap is 2.18 eV with the supercell's settings. Unless it is said below, a deep level stays put while those edges move, so its depth changes by that edge's shift.", "The defect's levels aren't settled, since at a charge of −2 a run didn't finish or didn't settle.", "The study goes on without counting those runs of the defect, so none of the numbers below is settled. That leaves no calculated state at a charge of −2, though one there may be stable. It may lie far lower, so any formation energy below may be far too high, and any charge beyond those that were calculated is a guess. As the Fermi level rises through the gap, the defect's charge goes from +2 to +1, then −1. (+2/+1) lies 1.38 eV above the valence-band top and 1.93 eV below the conduction-band bottom. (+1/−1) lies 1.48 eV above the valence-band top and 1.83 eV below the conduction-band bottom. It takes more than one electron at once, but there the charge 0 lies 0.03 eV higher, so near that a negative U isn't shown.", "At a charge of +2, it has 5 O at 1.67 to 1.82 Å, where Ti had 5 O at 1.82 to 1.99 Å. At a charge of +1, with one unpaired electron and 76% of the atoms' spin on one Cr, it has 5 O at 1.76 to 2.10 Å, where Ti had 5 O at 1.82 to 1.99 Å. At a charge of −1, with three unpaired electrons and 95% of the atoms' spin on one Cr, it has 6 O at 2.00 to 2.15 Å, where Ti had 6 O at 1.82 to 2.29 Å.", "Formation energy, not settled: 0.27 eV with the Fermi level in mid-gap (−2.42 eV at the valence-band top and −1.39 eV at the conduction-band bottom), under the conditions of growth that favour the defect most, with chemical potentials, counted from the elements at 0 K, of −2.72 eV for Cr and −6.28 eV for Ti, in equilibrium with solid Cr₂O₃ from the Materials Project, solid Ba₅Cr₅O₁₄ from the Materials Project and solid Ba₃Cr₂O₈ from the Materials Project. Where the energy is below zero, the defect would form until it had moved the Fermi level.", "At a charge of +1 the defect can capture an electron from the conduction-band bottom, which frees 1.80 eV. Its luminescence isn't settled, since its levels aren't, so these numbers are only for information. The atoms then move, by 2.9 amu^½ Å in mass-weighted distance, and give 0.92 eV to phonons, so the emission peaks at 0.88 eV. Of that relaxation, 0.34 eV is the correction for the cell's size, mostly for the ions' polarisation beyond it. The motion and its forces are only those within the cell. By the forces that set off that motion, the phonons' mean energy is 76 meV, and so the Huang–Rhys factor is 12. That makes the band 0.62 eV wide at half its height in the cold, and 0.66 eV at 300 K. The two states' parabolas cross 0.21 eV up, which is the classical barrier to capture without light. Any error in HSE06's gap passes into these energies. This capture is at the level (+1/0), 1.51 eV above the valence-band top and 1.80 eV below the conduction-band bottom. That isn't among the levels above, since the state at a charge of 0 misses being stable by 0.03 eV where it comes nearest. In that state, with two unpaired electrons and 91% of the atoms' spin on one Cr, it has 6 O at 1.83 to 2.21 Å, where Ti had 6 O at 1.82 to 2.29 Å.", "At a charge of 0 at least one starting structure didn't settle, or rearranged the whole cell, and is left out. Where Cr has a partly filled d or f shell, its levels are less sure, since r²SCAN misplaces such a shell.", "Another form of this crystal is 2 meV per atom lower, so this one may be unstable to a distortion that this supercell can't hold.", "No functional gave this defect settled charges or levels, so there are none to compare."]}, "run_times": {"this_property": ["Our DFT code, r²SCAN single point (5 atoms, 128 k-points): 5 s on 4 vCPUs (AMD EPYC).", "Our DFT code, HSE06 single point (5 atoms, 128 k-points): 11 s on 16 vCPUs (AMD EPYC).", "Our DFT code, r²SCAN single point with band energies (5 atoms, 250 k-points, bands at 4 k-points): 5 s on 4 vCPUs (AMD EPYC).", "Our DFT code, r²SCAN DFPT Γ-point phonons, permittivity and Born charges with their ground state (5 atoms, 250 k-points, further k-points of its own for the field's response): 31 s on 4 vCPUs (Intel Xeon).", "pydefect, finite-size charge corrections, 24 runs: 2 to 3 s each on 4 vCPUs, summing to 57 s.", "Its runs, timed or not, include those on the perfect crystal, and any on an element, but not those behind its hull of competing phases."]}}